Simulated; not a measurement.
{"formula": "CsSrPrBr6", "space_group": "P-31c", "property": "refractive index and optical absorption", "method": {"name": "r²SCAN+rVV10 by independent particles, moved to HSE06's gap, without excitons, local fields, phonons or spin–orbit coupling", "program": "our DFT code", "known_error": "We have no test with 4f electrons held in the core, and in our tests on 54 other crystals with direct gaps over 1.2 eV, it missed the refractive index measured below the gap by 3% on average."}, "notes": ["The 4f electrons of Pr are held in the core, so every transition from or to them is missing, and the real crystal can absorb light below these onsets.", "The onsets rest on HSE06's gap, which is too narrow in such halides, and leave out excitons, which lower a real edge and so take back part of that error. In our tests on five, that gap lay from 1.5 eV under the measured edge of absorption to 0.3 above it.", "Coordinates of k are in the reciprocal axes of the conventional cell.", "The remaining notes are on the crystal's structure and ground state.", "Pr is calculated as trivalent, with its 4f electrons held in the core, so their moment and levels are left out. Its PAW file is pslibrary's, regenerated with an added f projector that was set by agreement with VASP.", "The gap in r²SCAN+rVV10 is usually too narrow, but the 4f levels that are left out, above all Pr's and Tb's, can really lie inside a wide gap, and make the real one narrower still."], "structure": {"cell": {"a": 7.838, "c": 14.445}, "sites": [["Cs", "2b", 0, 0, 0], ["Sr", "2c", "1/3", "2/3", 0.25], ["Pr", "2d", "2/3", "1/3", 0.25], ["Br", "12i", 0.0109, 0.3916, 0.6312]], "relaxed_in": "r²SCAN+rVV10", "starting_structure": "a calculated one from the Alexandria database"}, "values": {"refractive_index_at_long_wavelengths": 1.7, "electronic_permittivity": 2.89, "refractive_index_at_589_nm": 1.73, "birefringence_at_long_wavelengths": 0.004, "birefringence_at_589_nm": 0.004, "abbe_number": 31, "onset_of_direct_absorption_at_1_per_μm_eV": 5.66, "onset_above_band_gap_eV": 0.02, "onset_of_direct_absorption_at_10_per_μm_eV": 5.71, "direct_absorption_at_589_nm_per_μm": 0, "efficiency_of_an_ideal_solar_cell_0.5_μm_thick_by_direct_absorption_percent": 0.0}, "ground_state": {"method": "r²SCAN+rVV10", "program": "our DFT code", "energy_above_hull_meV_per_atom": 74, "magnetic_order_without_4f_moments": "none"}, "notes_on_the_results": {"notes": ["Every transition is moved up by 0.74 eV, which makes the least direct gap 5.66 eV, as in HSE06. That is also its band gap, to within 0.02 eV.", "The transition across r²SCAN+rVV10's least direct gap, at a point near k = (0.2, 0.2, 0), is weak: its Kane energy 2|p|²/m is 0.27 eV, as a mean over polarisations (0.03 across c and 0.75 along c). The first transition at that point whose mean Kane energy is 1 eV or more lies 0.32 eV higher. But absorption is strong just above that gap, so the transition across the least direct gap doesn't describe the edge.", "The polarisations' onsets lie close together: their spread, from where one reaches 1 per μm to where all do, is 0.01 eV.", "Up to 13 eV, the mean ε₂, smoothed by 0.1 eV, has peaks of 3.9 at 6.0 eV, 4.6 at 8.0 eV and 2.3 at 11.7 eV."]}, "run_times": {"this_property": ["Our DFT code, HSE06 single point with band energies (18 atoms, 12 k-points, bands at 5 k-points): 3.9 min on 16 vCPUs (Intel Xeon).", "Our DFT code, r²SCAN+rVV10 single point with independent-particle optics (18 atoms, 32 k-points, 219 bands, k·p interpolation between the k-points): 4.0 min on 4 vCPUs (Intel Xeon).", "Our DFT code, r²SCAN+rVV10 single point with independent-particle optics (18 atoms, 32 k-points, 1 k-point for the optics, 86 empty bands): 93 s on 4 vCPUs (Intel Xeon).", "Together these used 85 vCPU-minutes."]}}